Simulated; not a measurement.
{"formula": "BaLaMgNbO6", "space_group": "F-43m", "property": "second-order optical susceptibility", "method": {"name": "r²SCAN perturbation theory to third order, for the electrons at low frequency with the ions held", "program": "The DFT code, with our own scripts for the figures over directions", "known_error": "In our tests on 17 crystals with gaps over 1.5 eV in r²SCAN, a main entry was typically 15% from the one measured with infrared light and at worst 3 times it, in NaNO₂, and small entries were far rougher."}, "notes": ["The response has local fields but no excitons, and keeps r²SCAN's own gap, which is about 3.5 eV on its k-mesh, though a mesh can miss the band edges.", "d is half of χ⁽²⁾, in Voigt's notation with x, y and z along a, b and c. Symmetry, and Kleinman's at low frequency, gives the entries that aren't listed, and all change sign in the inverted crystal.", "A powder's d is Kurtz and Perry's root mean square over orientations, which ignores phase matching. The largest d is a size, without its sign.", "Miller's ratio is the powder's d over the cube of the mean linear susceptibility.", "A direction in square brackets is a lattice vector's.", "The remaining notes are on the crystal's structure and ground state.", "In a wide-gap oxide of Ti, V, Nb, Ta, Mo or W, the gap in r²SCAN is typically 0 to 15% below the measured edge of absorption, by our tests."], "caution": "Some of these results are doubtful; see the notes after them.", "structure": {"cell": {"a": 8.046}, "sites": [["Ba", "4a", 0, 0, 0], ["La", "4b", 0.5, 0.5, 0.5], ["Mg", "4c", 0.25, 0.25, 0.25], ["Nb", "4d", 0.75, 0.75, 0.75], ["O", "24g", 0.5042, 0.25, 0.25]], "relaxed_in": "r²SCAN", "starting_structure": "a calculated one from the Alexandria database"}, "values": {"powder_d_pm_per_V": 5.02, "largest_d_with_pump_and_harmonic_polarised_alike_pm_per_V": 6.85, "light_polarised_for_that_d": "along [111]", "d_pm_per_V": {"d14": 5.94}, "refractive_index": 2.16, "miller_ratio_pm_per_V": 0.102}, "ground_state": {"method": "r²SCAN", "program": "dft", "energy_above_hull_meV_per_atom": 61, "magnetic_order": "none"}, "notes_on_the_results": {"notes": ["A vibration at Γ is imaginary, at 200i cm⁻¹, so in r²SCAN the crystal would distort, unless zero-point motion or heat holds it. The values are for the structure as it stands."]}, "run_times": {"this_property": ["r²SCAN DFPT Raman tensors and χ⁽²⁾ with their ground state (10 atoms, 3×3×3 k-mesh, 4×4×4 k-mesh for the density and further k-points of its own for the field's response): 20 s on 16 vCPUs (Intel Xeon)."]}}